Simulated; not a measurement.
{"formula": "CsAsH2", "space_group": "Pmmn", "property": "electric field gradients and quadrupole couplings", "method": {"name": "r²SCAN+rVV10", "program": "dft", "known_error": "In our tests on 74 crystals, 83 quadrupole couplings of various elements lay typically 10% from the measured ones, and within 25% four times in five, though small ones can be far off."}, "notes": ["The gradients are for atoms at rest. Vzz is the tensor's principal value of largest size. A coupling is the size of eQVzz/h, for the isotope's tabulated quadrupole moment Q (Stone, IAEA, INDC(NDS)-0833, 2021).", "Our tests had no ²H.", "The remaining notes are on the crystal's structure and ground state.", "The gap in r²SCAN+rVV10 is typically 20 to 30% too narrow, by our tests."], "structure": {"origin_choice": 2, "cell": {"a": 4.736, "b": 5.998, "c": 7.658}, "sites": [["Cs", "2a", 0.25, 0.25, 0.2453], ["As", "2a", 0.25, 0.25, 0.7644], ["H", "4f", 0.0182, 0.25, 0.6259]], "relaxed_in": "r²SCAN+rVV10", "starting_structure": "a calculated one from the Alexandria database"}, "values": {"sites": {"Cs": {"Vzz_1e21_V_per_m2": 1.73, "asymmetry": 0.64, "isotope": "133Cs", "quadrupole_coupling_size_MHz": 0.143, "highest_NQR_line_MHz": 0.029}, "As": {"Vzz_1e21_V_per_m2": -32.3, "asymmetry": 0.63, "Vzz_axis": "along b", "isotope": "75As", "quadrupole_coupling_size_MHz": 243, "highest_NQR_line_MHz": 129}, "H": {"Vzz_1e21_V_per_m2": 1.44, "asymmetry": 0.18, "isotope": "2H", "quadrupole_coupling_size_MHz": 0.1, "highest_NQR_line_MHz": 0.079}}}, "ground_state": {"method": "r²SCAN+rVV10", "program": "dft", "energy_above_hull_meV_per_atom": 24, "magnetic_order": "none"}, "notes_on_the_results": {"notes": ["By Löwdin's projections, As's p orbital along the axis of Vzz holds 1.66 electrons, and the two across it 1.01 each on average. These counts move charge from anions to cations, so they compare only between sites with like neighbours, and to about 0.03 electron. In our tests such counts followed large changes of a gradient, but not always those of about 10%.", "The remaining notes are on the crystal's structure and ground state.", "The crystal's relaxation began in space group Pnma with 16 atoms in the primitive cell, and ended within 0.03 Å of the higher symmetry of space group Pmmn.", "The crystal lies 24 meV per atom above another structure of this formula, one from our own calculations in space group Amm2."]}, "run_times": {"this_property": ["r²SCAN+rVV10 single point with electric field gradients (8 atoms, 180 k-points): 10 s on 4 vCPUs (AMD EPYC).", "r²SCAN+rVV10 single point (8 atoms, 180 k-points): 32 s on 4 vCPUs (Intel Xeon).", "Together these used 2.8 vCPU-minutes."]}}